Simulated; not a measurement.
{"formula": "Ba2Ca2BiSbS", "space_group": "I4mm", "property": "band gap under pressure", "method": {"name": "r²SCAN+rVV10, from cells of slightly less and more volume with the shape and atoms relaxed, at 0 K", "program": "dft", "known_error": "In our tests of r²SCAN on nine mostly stiff crystals without moments, the gap's dE/d ln V was on average 1.0 eV from the measured one and its dE/dP 7 meV per GPa, though a soft crystal's error per GPa can be many times that."}, "notes": ["The remaining notes are on the crystal's structure and ground state.", "The ground state's two gaps alone don't show whether spin–orbit coupling has inverted the bands.", "Without spin–orbit coupling, the gap in r²SCAN+rVV10 of a compound of Pb, Bi or Po can be far wider than the real one, as it is in PbTe and Bi₂Te₃.", "With spin–orbit coupling a gap in r²SCAN+rVV10 is usually too narrow, unless the bands are inverted, so it needn't be nearer the real one than the gap without."], "caution": "Some of these results are doubtful; see the notes after them.", "values": {"gap_slope_with_pressure_meV_per_GPa": -48.2, "gap_slope_with_log_volume_eV": 1.82, "least_direct_gap_slope_with_log_volume_eV": 1.82, "hydrostatic_bulk_modulus_GPa": 37.7}, "structure": {"cell": {"a": 5.241, "c": 18.062}, "sites": [["Ba", "2a", 0, 0, 0], ["Ba", "2a", 0, 0, 0.3472], ["Ca", "4b", 0, 0.5, 0.1715], ["Bi", "2a", 0, 0, 0.8003], ["Sb", "2a", 0, 0, 0.5471], ["S", "2a", 0, 0, 0.1733]], "relaxed_in": "r²SCAN+rVV10", "starting_structure": "a calculated one from the Open Quantum Materials Database"}, "ground_state": {"method": "r²SCAN+rVV10", "program": "dft", "energy_above_hull_meV_per_atom": 0, "band_gap_eV": 0.8, "band_gap_with_spin_orbit_eV": 0.39, "magnetic_order": "none"}, "notes_on_the_results": {"notes": ["With 2% less and more volume (steps of 0.02 in ln V), and the shape and atoms relaxed, the pressure changes by +0.79 and −0.72 GPa, which is a bulk modulus of 37.7 GPa. Each 1% of volume changes a by 0.32% and c by 0.37%.", "The r²SCAN+rVV10 gap changes by −38 meV when squeezed and by +35 meV when stretched, so dE/d ln V is 1.82 eV and dE/dP is −48.2 meV per GPa.", "The gap stays direct, so the least direct gap has nearly the same slope.", "Spin–orbit coupling more than halves the gap in r²SCAN+rVV10, so these values, which leave it out, may be far off."]}, "run_times": {"this_property": ["r²SCAN+rVV10 relaxation in a fixed cell, 5 runs (7 atoms, 147 k-points): from 8 s (1 step) to 13 s (4 steps) on 16 vCPUs (AMD EPYC), summing to 53 s.", "r²SCAN+rVV10 single point with band energies, 3 runs (7 atoms, 100 k-points, bands at 18 k-points): 17 to 18 s each on 4 vCPUs (AMD EPYC), summing to 52 s.", "Together these used 18 vCPU-minutes."]}}